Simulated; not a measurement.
{"formula": "Y3NiRu2", "space_group": "P4/mmm", "property": "relaxed structure and formation energy", "method": {"name": "r²SCAN", "program": "dft", "known_error": "On alloys and other crystals with few anions or none in our tests, it missed measured formation enthalpies by 0.05 eV per atom and volumes by 1.5% on average. Its competing phases and elements may have used any of our builds. Put on one zero, their energies agreed within 0.13 meV per atom in nine of ten, but about one magnetic run in fifty ended in another state."}, "notes": ["A learned potential took the relaxation's first steps, and DFT finished it. No distortion of lower symmetry was looked for, except any that an order of spins or orbitals brings, so the crystal may be unstable against one.", "The hull is built from a list of measured and predicted phases of these elements, in the same method. Most of those were relaxed by a learned potential and then loosely by DFT, which in a few left the potential's cell as it was.", "In our tests the cohesive energies of 22 transition metals missed by 0.4 eV per atom on average, and a compound carries its elements' errors in proportion.", "The states at the Fermi level are averaged over about 0.1 eV.", "A label such as Y1 counts that element's sites, in the structure's order.", "The formation energy is relative to hcp Y (ferromagnetic in r²SCAN, unlike the real metal; the moments lower that metal by about 40 meV per Y atom), ferromagnetic fcc Ni and hcp Ru.", "Our list of phases has no other structure of this formula, so none was compared."], "structure": {"cell": {"a": 3.405, "c": 10.042}, "sites": [["Y", "1a", 0, 0, 0], ["Y", "2g", 0, 0, 0.333], ["Ni", "1d", 0.5, 0.5, 0.5], ["Ru", "2h", 0.5, 0.5, 0.1727]], "relaxed_in": "r²SCAN", "before_relaxation": {"source": "a calculated one from the Alexandria database", "space_group": "P4/mmm", "cell": {"a": 3.431, "c": 10.094}, "sites": [["Y", "1a", 0, 0, 0], ["Y", "2g", 0, 0, 0.3327], ["Ni", "1d", 0.5, 0.5, 0.5], ["Ru", "2h", 0.5, 0.5, 0.173]]}}, "values": {"formation_energy_eV_per_atom": -0.342, "energy_above_hull_meV_per_atom": 4, "cohesive_energy_eV_per_atom": 5.28, "band_gap_eV": 0.0, "states_at_fermi_level_per_eV_per_atom": 0.35, "unenhanced_sommerfeld_coefficient_mJ_per_K2_per_mol_of_atoms": 0.82, "density_g_per_cm3": 7.53, "volume_Å3_per_atom": 19.4, "magnetic_order": "none", "dimensions_of_bonding": 3, "is_polar": false, "nearest_neighbours_Å": {"Y–Ru": 2.9, "Y–Ni": 2.93}, "neighbours": {"Y1": "8 Ru at 2.97 Å and 6 Y (2 at 3.34 and 4 at 3.40 Å)", "Y2": "4 Ru at 2.90 Å, 4 Ni at 2.93 Å and 6 Y (1 at 3.34, 1 at 3.35 and 4 at 3.40 Å)", "Ni": "8 Y at 2.93 Å and 2 Ru at 3.29 Å", "Ru": "8 Y (4 at 2.90 and 4 at 2.97 Å), 1 Ni at 3.29 Å and 5 Ru (4 at 3.40 and 1 at 3.47 Å)"}, "shortest_distances_of_other_pairs_Å": {"Ni–Ni": 3.4}, "lowest_mixture_of_other_formulas": [{"formula": "Y2NiRu", "space_group": "P4/mmm", "share_of_atoms": 0.556, "formation_energy_eV_per_atom": -0.353, "structure_is_from": "OQMD"}, {"formula": "Y3Ru2", "space_group": "I4/mmm", "share_of_atoms": 0.278, "formation_energy_eV_per_atom": -0.331, "structure_is_by_analogy": true}, {"formula": "Y2NiRu3", "space_group": "R-3m", "share_of_atoms": 0.167, "formation_energy_eV_per_atom": -0.343, "structure_is_from": "the Materials Project"}], "energy_above_that_mixture_meV_per_atom": 4}, "notes_on_the_results": {"notes": ["The relaxed crystal is itself among the listed phases, one from Alexandria.", "No lower state came from starting with parallel or opposed spins."]}, "run_times": {"relaxation_and_ground_state": ["The learned potential PET-OMat, first guess at the structure, which DFT may not use (6 atoms): 7 s on 4 vCPUs (Intel Xeon).", "r²SCAN single point, 11 runs: from 4 s (6 atoms, 300 k-points, light settings) to 34 s (12 atoms, 144 k-points, spin-polarised, light settings) on 4 vCPUs, summing to 3.0 min.", "r²SCAN relaxation, 2 runs (6 atoms, 4 steps): 10 s (726 k-points) and 14 s (324 k-points) on 4 vCPUs.", "r²SCAN single point with band energies (6 atoms, 384 k-points, bands at 196 k-points): 9 s on 4 vCPUs (AMD EPYC 9R45).", "Together these used 15 vCPU-minutes."]}}